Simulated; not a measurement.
{"property": "capture of carriers at a defect's level", "host": "α-Al₂O₃", "formula": "Al2O3", "space_group": "R-3c", "defect": "C on a site of O next to Ge on a site of Al", "symbol": "C_O–Ge_Al", "level": "(+3/+2)", "method": "Every value is calculated by DFT, and not measured, in our plane-wave PAW DFT code. Each is under its method's name: the screened hybrid HSE06; DD-r²SCAN, which is r²SCAN with a share of 1/ε∞ = 0.322 of unscreened exact exchange; the middle-range hybrid HISS; or plain r²SCAN, whose gap is too narrow. The cell has 190 sites, on r²SCAN's lattice, with one mean-value k-point and smooth cutoffs centred on 510 eV (HSE06 and HISS) and 540 eV (DD-r²SCAN and r²SCAN). Each charge's start came from a search of many sites, shapes and spins in r²SCAN and HSE06, on an earlier build. HSE06 relaxed those starts. To find two states that a downhill path joins, one charge's structure is then given the other charge and relaxed. Each method relaxed both states at those spins, and followed each along the line through the minima, with closed shells kept unpolarised. Lower electronic states were searched for at both minima's structures, and not at the other points. The points take a looser SCF tolerance than the default, which moved a test's energy by under 0.2 meV. Where the carrier leaves its orbital on the defect, the difference of the two curves is extended as a straight line. Levels have Kumagai and Oba's correction (Phys. Rev. B 89, 195205), and count from that method's own band edges. The ions beyond the cell are added, as a second vibration that a point charge displaces, to the relaxation energies, Huang–Rhys factors, light, barriers and cross-sections. Cross-sections follow Alkauskas, Yan and Van de Walle (Phys. Rev. B 90, 075202), on each method's anharmonic curves. All take HSE06's electron–phonon coupling with the bands within 26 meV of the edge, uncorrected for the cell's charge, and a point charge's Sommerfeld factor at HSE06's harmonic mean mass. That analysis is by our own code. There is no spin–orbit coupling, dispersion term, vibrational entropy or narrowing of the gap by vibrations.", "lab_check": {"result": "This kind missed most of the marks that were set before it was compared with measurements. Only its levels passed. The figures are HSE06's, mostly for Si, Ge and GaN, and no gate oxide or silicon nitride was checked.", "levels": "Passed in HSE06 and DD-r²SCAN, and missed in the other two. 55 of 57 were found, and missed by 0.13 eV on average (10% of the gap), and by up to 0.67. DD-r²SCAN's missed by 0.13, HISS's by 0.18 and r²SCAN's by 0.28. Differences within a host missed by 0.14 eV, which is 90% of their mean size, though those over 0.2 eV had the right sign in 93% of pairs. The only three in oxides (Ga₂O₃ and ZnO) were all about 0.4 eV too shallow (34 to 71% of their depth). HSE06's gaps of GaN and AlN are 8% too narrow, and the other hybrids' 5 to 16% too wide. Oxides' gaps may be further off.", "relaxation_energies": "Missed. 20 were too large by 0.17 eV on average (53% of the measured mean), as an offset and not a factor, and the other hybrids' were larger still. In GaN about 0.07 eV of that comes from how the measured ones are defined. Changes within a host were good to 28%, and those over 0.1 eV had the right sign in 96% of pairs. Ten phonon energies were 37% too low, largely as they leave out the ions beyond the cell.", "light": "Missed. All 16 energies were too low, by 0.45 eV on average (17%; DD-r²SCAN's missed by 12% and HISS's by 11%) and by up to 1.3 in ZnO, though changes over 0.2 eV within a host all had the right sign. Ten widths in GaN were within 11% on average, but their order was unreliable.", "cross_sections": "Missed badly. 30 of 44 got a value. The 16 that release under three times their relaxation energy were off by a median factor of 10, and by up to 10⁵. The other 14 were off by a median factor of about 6,000, and by up to 10¹⁰ or more, nearly all too low, as were all 7 at attractive centres.", "barriers": "Missed. The cross-sections' own had a value for only 11, which missed by 0.02 eV on average, or as much as their size. Of the 16 classical barriers on the curves, 8 were under 0.1 eV, and the rest were 0.12 to 2.3 eV. So a high barrier or a small cross-section here doesn't show that the real capture is slow."}, "known_error": "A random sample, of 69 levels of 25 defects, was repeated in HSE06 in a cell about twice as large, at one k-point. In gaps over 2 eV the levels moved by 0.3% of the gap on average, the relaxation energies by 1.5% of their mean and the barriers by 5% of theirs. In narrower gaps those were 1.3%, 7% and 27%, the last mostly in a few cases. Cross-sections typically moved under twofold, but at worst by over 10⁵ (in Ge). By the later, fuller set of those repeats, about one in nine distances between the minima, and one in seven Huang–Rhys factors, moved by 10% or more. Searching 26 crossings in all coordinates changed their barriers by about 20% of their mean, and lowered 5 by over 0.1 eV. In a small cell, VASP's HSE06 repeated 172 sums of the two relaxation energies to 0.3% of their mean in the wider gaps, and to 0.5% in the narrower. In one more it ended in another electronic state, and was 55% higher. A barrier that rests on an extended curve is rough. Searching 61 defects again, with three times the random moves, found a lower state at 7 of their 183 stable charges (4%).", "definitions": "Q is the mass-weighted distance along the straight line from the higher charge's minimum (x = 0) to the lower's (x = 1). A charge's relaxation energy is its energy at the other's structure above its own minimum. Its phonon energy is from the cell's curvature along Q about that minimum, and its Huang–Rhys factor counts the phonons in its relaxation. A barrier on the curves is the least classical energy at which the two states meet, with the carrier at its band's edge. Tunnelling or a crossing off the line can make a real activation energy far lower, and a repulsive centre's field adds to it. Marcus's is (released − λ)²/4λ, for the mean relaxation energy λ, where the two are within twofold. A capture is inverted if it releases more than the final charge's relaxation energy. Light's energies are vertical ones, between the level and that band's edge. They're given where they lie in the gap and both charges keep the carrier on the defect, and don't show that it glows. A width is at half height, for a Gaussian. It takes one vibration along the line for all those in the cell, and so is narrower than they would give wherever soft and stiff ones both take part. A cross-section is for direct capture by many phonons alone, into one final structure, and is the coefficient over √(3kT/m), with the density-of-states mass. It leaves out capture through excited or hydrogen-like states, other vibrations, Auger capture and light, so a real one can be far larger. The carrier is taken to be in its band, though many oxides trap holes by themselves. A host's atom between the sites, with an empty site beside it, has sometimes just swung aside by about 1 Å, with its bonds whole. A small v is a vacancy.", "notes_with_values_in_HSE06_unless_they_name_another_method": ["Some of these results are doubtful; see the notes after them."], "band_gap_eV": {"HSE06": 8.11, "DD-r²SCAN": 10.15, "HISS": 9.45, "r²SCAN": 7.15}, "level_above_valence_band_eV": {"HSE06": 4.8, "DD-r²SCAN": 5.9, "HISS": 5.53, "r²SCAN": 3.93}, "distance_between_the_minima_u½Å": {"HSE06": 2.47, "DD-r²SCAN": 2.6, "HISS": 2.62, "r²SCAN": 2.45}, "longest_move_of_an_atom_Å": {"HSE06": 0.25, "DD-r²SCAN": 0.26, "HISS": 0.26, "r²SCAN": 0.24}, "part_of_each_relaxation_energy_from_ions_beyond_the_cell_eV": 0.39, "states": [{"charge": 3, "net_spin_μB": 0, "structure_in_HSE06": "One C lies 0.91 Å from a 6-fold site of Al, with 3 O at 1.37 to 1.44 Å and 1 Ge at 1.88 Å. One Ge lies between the sites, with 2 O at 1.84 to 1.89 Å and 1 C at 1.88 Å. A 4-fold site of O is empty, 2.38 Å from the C and 1.17 Å from the Ge. Those two atoms are 1.88 Å apart.", "relaxation_energy_eV": {"HSE06": 1.72, "DD-r²SCAN": 1.88, "HISS": 1.9, "r²SCAN": 1.67}, "phonon_energy_meV": {"HSE06": 47, "DD-r²SCAN": 48, "HISS": 48, "r²SCAN": 47}, "Huang_Rhys_factor": {"HSE06": 32.0, "DD-r²SCAN": 35.0, "HISS": 35.0, "r²SCAN": 31.0}}, {"charge": 2, "net_spin_μB": 1, "structure_in_HSE06": "One C lies 0.90 Å from a 6-fold site of Al, with 3 O at 1.37 to 1.45 Å and 1 Ge at 1.89 Å. One Ge lies 0.96 Å from a 4-fold site of O, with 1 C at 1.89 Å, 2 O at 1.92 to 2.14 Å and 1 Al at 2.37 Å. Those two atoms are 1.89 Å apart.", "relaxation_energy_eV": {"HSE06": 1.62, "DD-r²SCAN": 1.74, "HISS": 1.76, "r²SCAN": 1.59}, "phonon_energy_meV": {"HSE06": 41, "DD-r²SCAN": 40, "HISS": 41, "r²SCAN": 41}, "Huang_Rhys_factor": {"HSE06": 34.0, "DD-r²SCAN": 37.0, "HISS": 37.0, "r²SCAN": 33.0}}], "electron_capture": {"reaction": "C_O–Ge_Al(+3) + e⁻ → C_O–Ge_Al(+2)", "centre": "attractive", "energy_released_eV": {"HSE06": 3.31, "DD-r²SCAN": 4.25, "HISS": 3.92, "r²SCAN": 3.22}, "barrier_rests_on_an_extended_curve_in": "HSE06, DD-r²SCAN and r²SCAN", "Marcus's_barrier_eV": {"HSE06": 0.4, "DD-r²SCAN": 0.83, "HISS": 0.59, "r²SCAN": 0.39}, "emitted_light_eV": {"HSE06": 1.69, "DD-r²SCAN": 2.52, "HISS": 2.16, "r²SCAN": 1.63}, "its_width_at_0_K_eV": {"HSE06": 0.7, "DD-r²SCAN": 0.71, "HISS": 0.72, "r²SCAN": 0.7}, "absorbed_light_that_frees_the_carrier_eV": {"HSE06": 5.04, "DD-r²SCAN": 6.13, "HISS": 5.82, "r²SCAN": 4.89}, "doubts_on_the_cross_section": "With the coupling at C_O–Ge_Al(+3) instead, HSE06 gives 5.8e-19 cm². An attractive centre often captures much faster through its hydrogen-like states.", "direct_multiphonon_cross_section_at_300_K_cm²": {"HSE06": 3.2e-20, "DD-r²SCAN": 1.4e-24, "HISS": 2.1e-22, "r²SCAN": 5.8e-20}, "its_range_among_the_hybrids_in_decades": 4.4, "in_HSE06": {"coupling_eV_per_u½Å": 0.0026, "coupling_taken_at": "C_O–Ge_Al(+2)", "Sommerfeld_factor_at_300_K": 30.0, "coefficient_at_300_K_cm³_per_s": 6.1e-13, "cross_section_cm²": {"150 K": 2.6e-20, "450 K": 7.1e-20}, "its_activation_energy_near_300_K_eV": 0.03}}, "hole_capture": {"reaction": "C_O–Ge_Al(+2) + h⁺ → C_O–Ge_Al(+3)", "centre": "repulsive", "energy_released_eV": {"HSE06": 4.8, "DD-r²SCAN": 5.9, "HISS": 5.53, "r²SCAN": 3.93}, "barrier_on_the_curves_eV": {"DD-r²SCAN": "over 2.5"}, "Marcus's_barrier_eV": {"HSE06": 1.46, "DD-r²SCAN": 2.31, "HISS": 1.87, "r²SCAN": 0.81}, "emitted_light_eV": {"HSE06": 3.08, "DD-r²SCAN": 4.02, "HISS": 3.63, "r²SCAN": 2.26}, "its_width_at_0_K_eV": {"HSE06": 0.72, "DD-r²SCAN": 0.75, "HISS": 0.75, "r²SCAN": 0.71}, "absorbed_light_that_frees_the_carrier_eV": {"HSE06": 6.42, "DD-r²SCAN": 7.63, "HISS": 7.29, "r²SCAN": 5.52}, "doubts_on_the_cross_section": "A point charge overstates the repulsion of so heavy or weakly screened a carrier.", "direct_multiphonon_cross_section_at_300_K_cm²": {"HSE06": "under 1e-24", "DD-r²SCAN": "under 1e-24", "HISS": "under 1e-24", "r²SCAN": "under 1e-24"}, "in_HSE06": {"coupling_eV_per_u½Å": 0.03, "coupling_taken_at": "C_O–Ge_Al(+3)", "Sommerfeld_factor_at_300_K": 5.9e-06}}, "agreement_between_methods": {"the_level_lies": {"in the gap's upper half": "HSE06, DD-r²SCAN, HISS and r²SCAN"}, "the_lower_barrier_on_the_curves_is": {"the electron's": "HSE06, DD-r²SCAN, HISS and r²SCAN"}, "the_electron's_capture_is": {"inverted": "HSE06, DD-r²SCAN, HISS and r²SCAN"}, "the_hole's_capture_is": {"inverted": "HSE06, DD-r²SCAN, HISS and r²SCAN"}, "range_of_λ_among_the_hybrids_as_percent_of_its_mean": 9}, "atoms_in_HSE06": {"orbital_that_takes_the_carrier": "By Löwdin's projections at x = 0.5 and one k-point, which can make like atoms differ, it has 35% on Ge1 (mostly p), 19% on Al3 (mostly p), 8% on O4 (mostly p) and 5% on Al2 (mostly p), and 1% on the half of the atoms that is furthest from the defect.", "bonds_and_near_distances_that_change_most_Å_from_+3_to_+2": ["O4–Ge1 1.839 → 2.137", "Ge1–Al3 2.85 → 2.56", "O7–Al8 2.089 → 1.978", "Al6–O4 1.999 → 1.909", "O6–Al7 1.952 → 1.882", "Al3–O3 2.004 → 2.072", "O3–Al5 2.114 → 2.045"], "columns": "atom | place at x = 0, in Å from the defect's middle | move to x = 1, in Å | moments at x = 0 and 1, in μB | Bader charges likewise", "nearest_atoms": ["C1 | -1.07 0.54 0.67 | 0.01 0.01 -0.01 | 0.00 0.02 | 1.17 1.16", "Ge1 | 0.60 0.28 -0.13 | -0.03 -0.24 0.02 | 0.00 0.35 | 1.07 0.47", "O1 | -2.08 0.63 -0.25 | 0.00 0.02 0.00 | 0.00 0.00 | -1.46 -1.47", "O2 | -1.15 1.66 1.53 | 0.02 0.04 -0.02 | 0.00 0.01 | -1.43 -1.43", "O3 | -1.14 -0.58 1.58 | -0.06 0.06 0.05 | 0.00 0.04 | -1.44 -1.45", "O4 | 0.79 2.05 -0.58 | 0.02 0.06 0.00 | 0.00 0.07 | -1.57 -1.64", "O5 | 1.30 0.67 1.59 | -0.01 -0.06 -0.01 | 0.00 0.01 | -1.58 -1.58", "Al1 | -0.27 -2.16 -1.97 | 0.01 0.00 0.04 | 0.00 0.02 | 2.57 2.57", "Al2 | 2.33 -0.72 -1.53 | 0.01 0.06 0.00 | 0.00 0.06 | 2.55 2.54", "Al3 | -0.32 -2.25 0.83 | 0.03 0.05 -0.03 | 0.00 0.16 | 2.57 2.50", "Al4 | -2.85 2.10 0.79 | 0.01 0.01 -0.01 | 0.00 0.00 | 2.59 2.59", "O6 | -1.64 -2.05 -0.52 | -0.07 -0.04 -0.01 | 0.00 0.04 | -1.73 -1.74", "Al5 | -0.28 0.67 3.05 | -0.01 -0.02 -0.02 | 0.00 0.00 | 2.58 2.59", "O7 | 1.34 -2.12 1.56 | 0.04 -0.07 0.06 | 0.00 0.04 | -1.72 -1.73", "Al6 | 2.23 2.14 0.80 | -0.06 -0.04 -0.05 | 0.00 0.01 | 2.59 2.59", "Al7 | -2.69 -3.48 0.31 | 0.01 0.01 0.00 | 0.00 0.00 | 2.59 2.59", "Al8 | 2.11 -3.47 2.96 | 0.00 0.01 -0.01 | 0.00 0.00 | 2.59 2.59"]}, "curves_in_HSE06": {"columns": "x | Q in u½Å | the cell's energy in eV above its own minimum, of C_O–Ge_Al(+3) | of C_O–Ge_Al(+2). Brackets mark a point that the curve leaves out, as one charge's electrons are changing their state there or before it, and a dash one that wasn't obtained.", "points": ["-1.08 | -2.68 | 2.648 | –", "-0.84 | -2.07 | 1.438 | –", "-0.58 | -1.43 | 0.632 | (3.079)", "-0.31 | -0.76 | 0.165 | 2.122", "0.00 | 0.00 | 0.000 | 1.226", "0.25 | 0.62 | 0.094 | 0.684", "0.50 | 1.24 | 0.359 | 0.302", "0.75 | 1.85 | 0.775 | 0.075", "1.00 | 2.47 | 1.328 | 0.000", "1.34 | 3.31 | 2.287 | 0.142", "1.70 | 4.19 | 3.553 | 0.608", "2.05 | 5.07 | 5.074 | 1.413", "2.41 | 5.95 | 6.916 | 2.620"]}, "host_crystal": {"primitive_cell_Å": ["-4.7596 0.0000 0.0000", "2.3798 -4.1219 0.0000", "-2.3798 1.3740 4.3321"], "supercell_matrix": [[-2, -3, -1], [0, 2, -1], [3, 0, -1]], "nearest_image_Å": 12.7, "means_over_directions_in_r²SCAN": {"optical_permittivity": 3.1, "static_permittivity": 10.1, "mean_longitudinal_optical_phonon_meV": 108}, "masses_of_one_band_and_valley_in_HSE06": {"electron": {"density_of_states": 0.38, "harmonic_mean": 0.38}, "hole": {"density_of_states": 2.1, "harmonic_mean": 0.9}}}, "notes_on_the_results": {"notes_with_values_in_HSE06_unless_they_name_another_method": ["In C_O–Ge_Al(+3), Ge has left its site.", "This C_O–Ge_Al(+2) lies 2.20 eV above the lowest that was found at that charge, and so is metastable. The level between the two charges' lowest states is at 2.60 eV from the valence band's edge.", "C_O–Ge_Al(+2) is never the lowest charge (a negative U), by at least 0.06 eV: +3 and +1 are equal at 2.54 eV from the valence band's edge."]}, "run_times": ["HSE06 relaxation and search for lower electronic states in our DFT code, 4 runs (190 atoms): 19 to 32 s each on one H100.", "HSE06 in our DFT code: both charges' relaxations, the points of both curves, and the searches for lower electronic states (190 atoms): 135 s on one H100.", "HSE06 relaxation of the perfect supercell, and band edges in the primitive cell, in our DFT code (190 atoms): 22 s on one H200.", "HSE06 electron–phonon couplings with the band edges in our DFT code (190 atoms): 106 s on one H100.", "DD-r²SCAN in our DFT code: both charges' relaxations, the points of both curves, and the searches for lower electronic states (190 atoms): 185 s on one H100.", "DD-r²SCAN relaxation of the perfect supercell, and band edges in the primitive cell, in our DFT code (190 atoms): 14 s on one H200.", "HISS in our DFT code: both charges' relaxations, the points of both curves, and the searches for lower electronic states (190 atoms): 186 s on one H100.", "HISS relaxation of the perfect supercell, and band edges in the primitive cell, in our DFT code (190 atoms): 28 s on one H200.", "r²SCAN in our DFT code: both charges' relaxations, the points of both curves, and the searches for lower electronic states (190 atoms): 498 s on 32 vCPUs (Intel Xeon 6975P-C).", "r²SCAN relaxation of the perfect supercell, and band edges in the primitive cell, in our DFT code (190 atoms): 12 s on 32 vCPUs (AMD EPYC)."]}